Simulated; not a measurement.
{"material": "RuGa on AlGaN₂(0001)", "family": "contacts to nitride semiconductors", "design": {"semiconductor": "AlGaN2", "face": "(0001)", "contact": "RuGa"}, "name": "RuGa on AlGaN₂(0001)", "semiconductor": "AlGaN2", "semiconductor_face": "(0001)", "contact": "RuGa", "contact_structure": "relaxed from COD 1523920", "contact_space_group": "Pm-3m", "spin": "none, so any magnetic order is left out", "terminating_element": null, "segregated_element": null, "method": "Periodic cells of alternating semiconductor and contact, each with two interfaces and its own orientation of the contact, which takes the strain. The learned potential PET-MAD chose each cell's endings and arrangement. Our DFT code then relaxed all but the semiconductor's middle in r²SCAN (PAW, 480 eV). A barrier joins r²SCAN's Fermi level to the bulk's HSE06 band edges through the electrostatic potential in that middle, with spin–orbit coupling in the valence edge. It is the named face's, and the interface energy is the mean of that face's and the opposite one's. The interface energy is against the bulk semiconductor and the strained contact, whose strain energy is the learned potential's, at the chemical potentials given, which are in the middle of any range that is left free, and against the pure element for any added atoms. That with no reservoir has each cell at the potentials that favour it least, of those that the two crystals allow with the difference between the two mixed elements held as given. A relaxation has settled once its forces are under 0.12 eV/Å and the next step promises under 0.03 eV, or once they are under 0.35 eV/Å and two steps have gained under 0.03 eV.", "check_against_measurements": {"summary": "This method failed its comparison with measurements on such contacts. Against published electron barriers of 13 contacts on GaN and AlN, it was 1.16 eV off (root mean square), though studies of n-type and p-type layers differ by more than that among themselves. Within one study, the difference between two contacts was 1.00 eV off, which is worse than the 0.42 eV of predicting none. AlGaN₂, BN, most compounds and interface energies are unchecked. That comparison came before the search was made to favour stoichiometric faces, and a rerun of most of its cases was still worse than predicting none. The calculated gaps of GaN and AlN are 3.15 and 5.61 eV, against a measured 3.43 (Liu et al., MRS Proceedings) and 6.02 (Physical Review B 82, 075208, 2010). So these values are this method's, and aren't known to be a real contact's.", "properties": {}}, "notes": ["across this face the ordered alloy is a stack of pure planes, and each face is tried with only three of its four endings, so which parent compound's layer the contact meets, and a surplus of up to a plane, needn't be a preference", "on this polar face the barrier is rough, as the potential's slope in the semiconductor's middle is followed in a straight line to the face", "every interface is clean and at 0 K; the search lets the outer 3 to 4 Å of each crystal mix, which for a reactive metal can take up most or all of the contact, as that may be only 11 Å thick", "the search is short and can miss the lowest arrangement, and the barriers have no image lowering or band bending", "the k-mesh is shifted to leave out the zone's centre, so states at a band's very edge aren't sampled; a negative barrier means that the Fermi level lies in the band, and its size is rough", "VASP supplied the band edges' small steps from the k-mesh to the true extrema, and the spin–orbit shift", "the two mixed elements' chemical potentials differ as the energies of formation of AlN and GaN do, or as nearly as the contact allows", "in choosing the cells, any more or less N than a stoichiometric face has was priced at whichever end of the semiconductor's range of chemical potentials favours it least", "AlGaN₂ is an ordered crystal, which stands for the alloy with equal parts", "the search could add or remove outer atoms, so the element that meets the contact needn't be the one that usually ends this face"], "electron_barrier_eV": 1.86, "hole_barrier_eV": 2.33, "hse06_band_gap_eV": 4.18, "interface_energy_J_per_m2": 1.88, "interface_energy_with_no_reservoir_J_per_m2": 2.16, "values_are": "means over the cells", "cells_without_a_result": 0, "barrier_standard_error_eV": 0.19, "barrier_standard_error_is": "from the 0.27 eV by which such a contact's cells usually scatter", "chemical_potentials_against_the_elements_eV": {"Al": -2.28, "Ga": -0.32, "N": -0.97, "Ru": -0.32}, "cells": [{"contact_face": "(111)", "contact_strains_percent": [-1.9, -1.9], "area_angstrom2": 60.0, "formula": "Al28Ga67N63Ru25", "electron_barrier_eV": 2.0, "hole_barrier_eV": 2.19, "interface_energy_J_per_m2": 1.85, "rough_electron_barrier_at_the_opposite_face_eV": 1.82, "k_mesh": [4, 4, 1], "largest_force_eV_per_angstrom": 0.108, "relaxation_settled": true, "thickest_mixed_layer_angstrom": 0.0, "contact_atoms": 57, "contact_atoms_over_3.6_angstrom_from_the_semiconductors": 44, "structure_from_the_learned_potential": {"lattice_angstrom": [[-1.573, 8.172, 0.0], [-6.291, -5.448, 0.0], [0.364, 0.48, 37.208]], "species": ["Ru", "Ru", "Ru", "Ru", "Ga", "Ga", "Ga", "Ga", "Ru", "Ru", "Ru", "Ga", "Ga", "Ga", "Ga", "N", "N", "N", "N", "N", "N", "N", "Ga", "Ga", "Ga", "Ga", "Ga", "Ga", "Ga", "N", "N", "N", "N", "N", "N", "N", "Al", "Al", "Al", "Al", "Al", "Al", "Al", "N", "N", "N", "N", "N", "N", "N", "Ga", "Ga", "Ga", "Ga", "Ga", "Ga", "Ga", "N", "N", "N", "N", "N", "N", "N", "Al", "Al", "Al", "Al", "Al", "Al", "Al", "N", "N", "N", "N", "N", "N", "N", "Ga", "Ga", "Ga", "Ga", "Ga", "Ga", "Ga", "N", "N", "N", "N", "N", "N", "N", "Al", "Al", "Al", "Al", "Al", "Al", "Al", "N", "N", "N", "N", "N", "N", "N", "Ga", "Ga", "Ga", "Ga", "Ga", "Ga", "Ga", "N", "N", "N", "N", "N", "N", "N", "Al", "Al", "Al", "Al", "Al", "Al", "Al", "N", "N", "N", "N", "N", "N", "N", "Ga", "Ga", "Ga", "Ga", "Ga", "Ga", "Ga", "Ga", "Ga", "Ga", "Ga", "Ru", "Ru", "Ga", "Ga", "Ga", "Ga", "Ru", "Ru", "Ru", "Ru", "Ga", "Ga", "Ga", "Ga", "Ru", "Ru", "Ru", "Ru", "Ga", "Ga", "Ga", "Ga", "Ru", "Ru", "Ru", "Ru", "Ga", "Ga", "Ga", "Ga", "Ru", "Ru", "Ru", "Ru", "Ga", "Ga", "Ga", "Ga"], "cartesian_positions_angstrom": [[-4.137, -3.191, -14.777], [-5.038, 0.826, -14.741], [-1.086, -0.61, -14.742], [-1.971, 3.664, -14.668], [-6.575, 2.617, -14.028], [-2.727, 1.314, -14.0], [-5.8, -1.372, -14.006], [-3.463, 5.395, -13.712], [-6.556, -3.672, -13.482], [-3.262, -0.774, -12.767], [-4.429, 3.024, -12.768], [-4.412, -3.082, -12.295], [-5.297, 0.642, -12.239], [-1.938, 3.157, -12.265], [-0.859, -0.249, -12.249], [-6.208, 0.073, -10.594], [-4.71, 2.727, -10.628], [-3.156, -0.061, -10.61], [-0.097, -0.036, -10.496], [-1.588, 2.791, -10.449], [-4.694, -2.786, -10.433], [-3.121, 5.458, -10.468], [-3.171, 1.772, -9.913], [-6.321, -3.646, -9.882], [-6.311, 1.88, -9.879], [-4.707, -0.938, -9.854], [-1.543, 4.652, -9.856], [-4.621, 4.513, -9.833], [-1.647, -0.977, -9.761], [-3.154, 1.803, -7.938], [-6.298, -3.64, -7.919], [-6.296, 1.828, -7.922], [-4.717, -0.912, -7.902], [-1.544, 4.557, -7.895], [-4.71, 4.522, -7.875], [-1.588, -0.903, -7.835], [-1.574, 2.727, -7.348], [-4.719, -2.737, -7.329], [-3.138, 5.439, -7.304], [-4.716, 2.717, -7.318], [-0.005, 0.006, -7.31], [-6.28, 0.009, -7.314], [-3.156, 0.005, -7.298], [-4.722, -2.724, -5.436], [-6.288, 0.005, -5.428], [-3.151, 0.004, -5.416], [-4.718, 2.718, -5.43], [0.003, 0.002, -5.424], [-1.578, 2.723, -5.448], [-3.144, 5.444, -5.418], [-6.295, -3.628, -4.762], [-1.57, 4.537, -4.761], [-4.72, -0.91, -4.756], [-6.29, 1.818, -4.754], [-1.573, -0.908, -4.759], [-3.144, 1.82, -4.755], [-4.721, 4.539, -4.761], [-6.291, -3.632, -2.798], [-1.573, 4.54, -2.798], [-4.718, -0.908, -2.798], [-6.291, 1.816, -2.798], [-1.573, -0.908, -2.798], [-3.145, 1.816, -2.798], [-4.718, 4.54, -2.798], [-4.718, -2.724, -2.226], [-6.291, 0.0, -2.226], [-3.145, 0.0, -2.226], [-4.718, 2.724, -2.226], [0.0, 0.0, -2.226], [-1.573, 2.724, -2.226], [-3.145, 5.448, -2.226], [-4.718, -2.724, -0.334], [-6.291, 0.0, -0.334], [-3.145, 0.0, -0.334], [-4.718, 2.724, -0.334], [0.0, 0.0, -0.334], [-1.573, 2.724, -0.334], [-3.145, 5.448, -0.334], [-6.291, -3.632, 0.334], [-1.573, 4.54, 0.334], [-4.718, -0.908, 0.334], [-6.291, 1.816, 0.334], [-1.573, -0.908, 0.334], [-3.145, 1.816, 0.334], [-4.718, 4.54, 0.334], [-6.291, -3.632, 2.3], [-1.573, 4.54, 2.3], [-4.718, -0.908, 2.3], [-6.291, 1.816, 2.3], [-1.573, -0.908, 2.3], [-3.145, 1.816, 2.3], [-4.718, 4.54, 2.3], [-4.718, -2.724, 2.872], [-6.291, 0.0, 2.872], [-3.145, 0.0, 2.872], [-4.718, 2.724, 2.872], [0.0, 0.0, 2.872], [-1.573, 2.724, 2.872], [-3.145, 5.448, 2.872], [-4.721, -2.72, 4.764], [-6.289, -0.001, 4.779], [-3.149, -0.001, 4.772], [-4.721, 2.724, 4.768], [-0.001, 0.004, 4.765], [-1.571, 2.723, 4.775], [-3.145, 5.45, 4.774], [-6.283, -3.632, 5.431], [-1.572, 4.539, 5.423], [-4.715, -0.915, 5.437], [-6.297, 1.822, 5.425], [-1.57, -0.899, 5.424], [-3.148, 1.816, 5.422], [-4.726, 4.542, 5.417], [-4.73, 4.541, 7.373], [-6.274, -3.634, 7.395], [-1.571, -0.896, 7.392], [-6.3, 1.827, 7.395], [-3.145, 1.815, 7.394], [-4.713, -0.921, 7.422], [-1.571, 4.537, 7.42], [-3.178, 5.457, 7.913], [-6.276, 0.019, 7.927], [-1.553, 2.694, 7.936], [-4.722, 2.737, 7.947], [-3.141, 0.003, 7.964], [-0.007, 0.017, 7.995], [-4.71, -2.749, 8.02], [-3.183, 5.445, 9.803], [-4.737, 2.721, 9.831], [-1.537, 2.702, 9.846], [-6.295, 0.026, 9.855], [-3.144, 0.017, 9.875], [-0.039, 0.045, 9.898], [-4.679, -2.763, 9.936], [-1.597, 4.535, 10.185], [-3.172, 1.857, 10.482], [-6.324, 1.848, 10.545], [-4.704, -0.916, 10.503], [-1.579, -0.912, 10.559], [-4.668, 4.482, 10.71], [-6.269, -3.607, 10.789], [-6.303, 2.936, 12.798], [-3.258, 6.103, 12.791], [-2.244, 1.938, 12.815], [-5.256, -1.001, 12.871], [-3.92, 3.697, 13.305], [-6.2, -3.278, 13.459], [-1.501, 4.098, 14.345], [-0.736, -0.035, 14.44], [-4.636, 1.34, 14.436], [-3.864, -2.765, 14.464], [-3.062, 5.892, 15.219], [-5.437, -0.904, 15.25], [-2.305, 1.805, 15.287], [-6.211, 3.122, 15.299], [-3.864, 3.608, 16.161], [-7.013, 0.877, 16.194], [-3.074, -0.481, 16.183], [-6.22, -3.21, 16.165], [-0.721, -0.037, 17.046], [-3.855, -2.747, 17.052], [-1.507, 4.058, 17.023], [-4.644, 1.327, 17.058], [-2.294, 1.781, 17.962], [-5.435, -0.934, 17.97], [-3.076, 5.873, 17.966], [-6.22, 3.141, 17.961], [-7.013, 0.872, 18.83], [-3.856, 3.602, 18.83], [-6.226, -3.208, 18.795], [-3.076, -0.486, 18.852], [-0.716, -0.035, 19.724], [-3.863, -2.756, 19.725], [-1.508, 4.058, 19.715], [-4.652, 1.325, 19.716], [-5.449, -0.93, 20.634], [-2.308, 1.789, 20.641], [-6.206, 3.128, 20.612], [-3.073, 5.87, 20.614], [-7.021, 0.866, 21.486], [-3.875, 3.614, 21.495], [-6.219, -3.217, 21.31], [-3.073, -0.486, 21.495]]}, "structure_relaxed_in_r2scan": {"lattice_angstrom": [[-1.573, 8.172, 0.0], [-6.291, -5.448, 0.0], [0.236, 0.474, 37.233]], "species": ["Ru", "Ru", "Ru", "Ru", "Ga", "Ga", "Ga", "Ga", "Ru", "Ru", "Ru", "Ga", "Ga", "Ga", "Ga", "N", "N", "N", "N", "N", "N", "N", "Ga", "Ga", "Ga", "Ga", "Ga", "Ga", "Ga", "N", "N", "N", "N", "N", "N", "N", "Al", "Al", "Al", "Al", "Al", "Al", "Al", "N", "N", "N", "N", "N", "N", "N", "Ga", "Ga", "Ga", "Ga", "Ga", "Ga", "Ga", "N", "N", "N", "N", "N", "N", "N", "Al", "Al", "Al", "Al", "Al", "Al", "Al", "N", "N", "N", "N", "N", "N", "N", "Ga", "Ga", "Ga", "Ga", "Ga", "Ga", "Ga", "N", "N", "N", "N", "N", "N", "N", "Al", "Al", "Al", "Al", "Al", "Al", "Al", "N", "N", "N", "N", "N", "N", "N", "Ga", "Ga", "Ga", "Ga", "Ga", "Ga", "Ga", "N", "N", "N", "N", "N", "N", "N", "Al", "Al", "Al", "Al", "Al", "Al", "Al", "N", "N", "N", "N", "N", "N", "N", "Ga", "Ga", "Ga", "Ga", "Ga", "Ga", "Ga", "Ga", "Ga", "Ga", "Ga", "Ru", "Ru", "Ga", "Ga", "Ga", "Ga", "Ru", "Ru", "Ru", "Ru", "Ga", "Ga", "Ga", "Ga", "Ru", "Ru", "Ru", "Ru", "Ga", "Ga", "Ga", "Ga", "Ru", "Ru", "Ru", "Ru", "Ga", "Ga", "Ga", "Ga", "Ru", "Ru", "Ru", "Ru", "Ga", "Ga", "Ga", "Ga"], "cartesian_positions_angstrom": [[-3.713, -3.22, -14.554], [-4.972, 0.855, -14.872], [-1.037, -0.793, -14.684], [-2.111, 4.036, -14.47], [-6.517, 2.682, -14.072], [-2.663, 1.406, -14.096], [-5.719, -1.301, -14.036], [-3.344, 5.459, -12.691], [-6.516, -3.545, -13.699], [-3.286, -0.603, -12.769], [-4.394, 2.866, -12.759], [-4.588, -2.882, -12.275], [-5.429, 0.622, -12.305], [-1.829, 3.007, -12.24], [-0.742, -0.004, -12.299], [-6.244, 0.063, -10.582], [-4.707, 2.714, -10.584], [-3.159, -0.066, -10.559], [-0.092, -0.027, -10.484], [-1.594, 2.763, -10.387], [-4.712, -2.782, -10.39], [-3.133, 5.438, -10.578], [-3.187, 1.757, -9.886], [-6.323, -3.658, -9.832], [-6.308, 1.872, -9.883], [-4.719, -0.918, -9.855], [-1.549, 4.626, -9.872], [-4.649, 4.492, -9.852], [-1.644, -0.971, -9.811], [-3.159, 1.796, -7.904], [-6.303, -3.645, -7.881], [-6.3, 1.828, -7.912], [-4.731, -0.914, -7.891], [-1.564, 4.562, -7.906], [-4.703, 4.526, -7.888], [-1.592, -0.925, -7.864], [-1.585, 2.726, -7.34], [-4.72, -2.736, -7.326], [-3.144, 5.438, -7.297], [-4.72, 2.714, -7.316], [-0.013, -0.007, -7.309], [-6.291, 0.01, -7.317], [-3.159, -0.007, -7.304], [-4.72, -2.728, -5.43], [-6.292, 0.002, -5.426], [-3.15, -0.002, -5.416], [-4.722, 2.718, -5.425], [-0.004, -0.005, -5.421], [-1.579, 2.726, -5.439], [-3.147, 5.442, -5.413], [-6.297, -3.632, -4.765], [-1.572, 4.536, -4.758], [-4.722, -0.912, -4.759], [-6.294, 1.815, -4.755], [-1.577, -0.912, -4.756], [-3.147, 1.816, -4.76], [-4.723, 4.535, -4.758], [-6.291, -3.632, -2.798], [-1.573, 4.54, -2.798], [-4.718, -0.908, -2.798], [-6.291, 1.816, -2.798], [-1.573, -0.908, -2.798], [-3.145, 1.816, -2.798], [-4.718, 4.54, -2.798], [-4.718, -2.724, -2.226], [-6.291, 0.0, -2.226], [-3.145, 0.0, -2.226], [-4.718, 2.724, -2.226], [0.0, 0.0, -2.226], [-1.573, 2.724, -2.226], [-3.145, 5.448, -2.226], [-4.718, -2.724, -0.334], [-6.291, 0.0, -0.334], [-3.145, 0.0, -0.334], [-4.718, 2.724, -0.334], [0.0, 0.0, -0.334], [-1.573, 2.724, -0.334], [-3.145, 5.448, -0.334], [-6.291, -3.632, 0.334], [-1.573, 4.54, 0.334], [-4.718, -0.908, 0.334], [-6.291, 1.816, 0.334], [-1.573, -0.908, 0.334], [-3.145, 1.816, 0.334], [-4.718, 4.54, 0.334], [-6.291, -3.632, 2.3], [-1.573, 4.54, 2.3], [-4.718, -0.908, 2.3], [-6.291, 1.816, 2.3], [-1.573, -0.908, 2.3], [-3.145, 1.816, 2.3], [-4.718, 4.54, 2.3], [-4.718, -2.724, 2.872], [-6.291, 0.0, 2.872], [-3.145, 0.0, 2.872], [-4.718, 2.724, 2.872], [0.0, 0.0, 2.872], [-1.573, 2.724, 2.872], [-3.145, 5.448, 2.872], [-4.715, -2.718, 4.758], [-6.283, 0.002, 4.774], [-3.145, 0.001, 4.765], [-4.715, 2.726, 4.763], [0.004, 0.007, 4.76], [-1.566, 2.725, 4.77], [-3.14, 5.452, 4.77], [-6.276, -3.629, 5.432], [-1.567, 4.541, 5.425], [-4.71, -0.913, 5.44], [-6.292, 1.825, 5.426], [-1.566, -0.896, 5.424], [-3.143, 1.817, 5.423], [-4.722, 4.545, 5.42], [-4.722, 4.548, 7.37], [-6.263, -3.628, 7.389], [-1.564, -0.89, 7.383], [-6.291, 1.836, 7.387], [-3.136, 1.82, 7.386], [-4.704, -0.914, 7.414], [-1.56, 4.543, 7.408], [-3.168, 5.464, 7.916], [-6.262, 0.029, 7.932], [-1.543, 2.698, 7.938], [-4.712, 2.742, 7.95], [-3.131, 0.007, 7.974], [-0.001, 0.022, 8.0], [-4.7, -2.738, 8.034], [-3.164, 5.45, 9.796], [-4.716, 2.728, 9.825], [-1.519, 2.71, 9.842], [-6.278, 0.046, 9.845], [-3.125, 0.025, 9.873], [-0.032, 0.057, 9.892], [-4.659, -2.747, 9.942], [-1.574, 4.546, 10.162], [-3.15, 1.862, 10.488], [-6.311, 1.869, 10.542], [-4.688, -0.893, 10.542], [-1.562, -0.907, 10.589], [-4.643, 4.492, 10.707], [-6.251, -3.587, 10.789], [-6.345, 2.963, 12.8], [-3.274, 6.117, 12.793], [-2.265, 1.905, 12.832], [-5.273, -1.026, 12.867], [-3.947, 3.698, 13.276], [-6.233, -3.286, 13.5], [-1.525, 4.1, 14.299], [-0.759, -0.065, 14.418], [-4.684, 1.326, 14.401], [-3.884, -2.784, 14.45], [-3.1, 5.876, 15.236], [-5.442, -0.922, 15.277], [-2.362, 1.767, 15.326], [-6.232, 3.1, 15.342], [-3.895, 3.597, 16.156], [-7.039, 0.848, 16.19], [-3.101, -0.517, 16.245], [-6.247, -3.225, 16.129], [-0.74, -0.056, 17.005], [-3.873, -2.768, 17.06], [-1.541, 4.043, 16.964], [-4.672, 1.31, 17.027], [-2.332, 1.746, 17.968], [-5.456, -0.951, 17.963], [-3.095, 5.849, 17.923], [-6.242, 3.105, 17.969], [-7.03, 0.819, 18.857], [-3.877, 3.563, 18.855], [-6.259, -3.221, 18.732], [-3.117, -0.52, 18.913], [-0.725, -0.048, 19.673], [-3.902, -2.786, 19.714], [-1.534, 4.022, 19.674], [-4.674, 1.274, 19.706], [-5.495, -1.011, 20.698], [-2.316, 1.753, 20.64], [-6.195, 3.106, 20.598], [-3.117, 5.881, 20.539], [-7.067, 0.864, 21.429], [-3.847, 3.612, 21.464], [-6.234, -3.334, 21.185], [-3.116, -0.51, 21.565]]}}, {"contact_face": "(111)", "contact_strains_percent": [-1.9, -1.9], "area_angstrom2": 60.0, "formula": "Al28Ga67N63Ru26", "electron_barrier_eV": 1.72, "hole_barrier_eV": 2.47, "interface_energy_J_per_m2": 1.92, "rough_electron_barrier_at_the_opposite_face_eV": 2.18, "k_mesh": [4, 4, 1], "largest_force_eV_per_angstrom": 0.106, "relaxation_settled": true, "thickest_mixed_layer_angstrom": 0.0, "contact_atoms": 58, "contact_atoms_over_3.6_angstrom_from_the_semiconductors": 43, "structure_from_the_learned_potential": {"lattice_angstrom": [[-1.573, 8.172, 0.0], [-6.291, -5.448, 0.0], [1.116, 5.303, 37.116]], "species": ["Ru", "Ru", "Ru", "Ru", "Ga", "Ga", "Ga", "Ga", "Ru", "Ru", "Ru", "Ga", "Ga", "Ga", "Ga", "N", "N", "N", "N", "N", "N", "N", "Ga", "Ga", "Ga", "Ga", "Ga", "Ga", "Ga", "N", "N", "N", "N", "N", "N", "N", "Al", "Al", "Al", "Al", "Al", "Al", "Al", "N", "N", "N", "N", "N", "N", "N", "Ga", "Ga", "Ga", "Ga", "Ga", "Ga", "Ga", "N", "N", "N", "N", "N", "N", "N", "Al", "Al", "Al", "Al", "Al", "Al", "Al", "N", "N", "N", "N", "N", "N", "N", "Ga", "Ga", "Ga", "Ga", "Ga", "Ga", "Ga", "N", "N", "N", "N", "N", "N", "N", "Al", "Al", "Al", "Al", "Al", "Al", "Al", "N", "N", "N", "N", "N", "N", "N", "Ga", "Ga", "Ga", "Ga", "Ga", "Ga", "Ga", "N", "N", "N", "N", "N", "N", "N", "Al", "Al", "Al", "Al", "Al", "Al", "Al", "N", "N", "N", "N", "N", "N", "Ga", "N", "Ga", "Ga", "Ga", "Ga", "Ga", "Ga", "Ga", "Ga", "Ga", "Ga", "Ru", "Ru", "Ru", "Ga", "Ga", "Ga", "Ga", "Ru", "Ru", "Ru", "Ru", "Ga", "Ga", "Ga", "Ga", "Ru", "Ru", "Ru", "Ru", "Ga", "Ga", "Ga", "Ga", "Ru", "Ru", "Ru", "Ru", "Ga", "Ga", "Ga", "Ga", "Ru", "Ru", "Ru", "Ru", "Ga", "Ga", "Ga", "Ga"], "cartesian_positions_angstrom": [[-1.108, -0.736, -14.779], [-5.081, 0.578, -14.726], [-4.214, -3.45, -14.757], [-1.901, 3.277, -14.675], [-0.318, 1.526, -13.941], [-1.146, 5.598, -13.935], [-3.481, -1.248, -13.951], [-4.238, 2.862, -13.879], [-6.544, 2.536, -12.99], [-3.39, 5.222, -12.79], [-2.961, 0.794, -12.708], [-4.3, -3.296, -12.302], [-0.987, -0.65, -12.277], [-2.004, 3.152, -12.28], [-5.387, 0.46, -12.232], [-3.118, 0.047, -10.582], [-3.158, 5.455, -10.587], [-6.196, 0.002, -10.538], [-1.625, 8.108, -10.571], [-4.708, -2.769, -10.518], [-1.587, 2.779, -10.477], [-4.768, 2.719, -10.495], [-6.318, -3.665, -9.922], [-1.543, 4.624, -9.885], [-4.656, -0.943, -9.867], [-6.304, 1.836, -9.839], [-3.202, 1.832, -9.857], [-4.671, 4.492, -9.826], [-1.641, -0.934, -9.782], [-6.293, -3.641, -7.945], [-1.564, 4.56, -7.924], [-4.704, -0.918, -7.914], [-6.308, 1.813, -7.884], [-3.147, 1.815, -7.893], [-1.584, -0.913, -7.869], [-4.706, 4.544, -7.878], [-4.722, 2.72, -7.316], [-1.569, 2.728, -7.345], [-6.283, -0.0, -7.32], [-4.72, -2.733, -7.328], [-0.003, 0.006, -7.309], [-3.154, 0.008, -7.297], [-3.138, 5.44, -7.293], [-4.723, -2.725, -5.438], [-6.288, -0.002, -5.433], [-3.149, 0.001, -5.419], [-4.721, 2.723, -5.427], [-0.004, 0.004, -5.427], [-1.571, 2.728, -5.449], [-3.142, 5.447, -5.416], [-6.294, -3.628, -4.758], [-1.568, 4.537, -4.756], [-4.72, -0.911, -4.755], [-6.292, 1.816, -4.758], [-1.573, -0.906, -4.752], [-3.144, 1.822, -4.759], [-4.722, 4.54, -4.758], [-6.291, -3.632, -2.798], [-1.573, 4.54, -2.798], [-4.718, -0.908, -2.798], [-6.291, 1.816, -2.798], [-1.573, -0.908, -2.798], [-3.145, 1.816, -2.798], [-4.718, 4.54, -2.798], [-4.718, -2.724, -2.226], [-6.291, 0.0, -2.226], [-3.145, 0.0, -2.226], [-4.718, 2.724, -2.226], [0.0, 0.0, -2.226], [-1.573, 2.724, -2.226], [-3.145, 5.448, -2.226], [-4.718, -2.724, -0.334], [-6.291, 0.0, -0.334], [-3.145, 0.0, -0.334], [-4.718, 2.724, -0.334], [0.0, 0.0, -0.334], [-1.573, 2.724, -0.334], [-3.145, 5.448, -0.334], [-6.291, -3.632, 0.334], [-1.573, 4.54, 0.334], [-4.718, -0.908, 0.334], [-6.291, 1.816, 0.334], [-1.573, -0.908, 0.334], [-3.145, 1.816, 0.334], [-4.718, 4.54, 0.334], [-6.291, -3.632, 2.3], [-1.573, 4.54, 2.3], [-4.718, -0.908, 2.3], [-6.291, 1.816, 2.3], [-1.573, -0.908, 2.3], [-3.145, 1.816, 2.3], [-4.718, 4.54, 2.3], [-4.718, -2.724, 2.872], [-6.291, 0.0, 2.872], [-3.145, 0.0, 2.872], [-4.718, 2.724, 2.872], [0.0, 0.0, 2.872], [-1.573, 2.724, 2.872], [-3.145, 5.448, 2.872], [-4.719, -2.723, 4.759], [-6.291, -0.001, 4.77], [-3.149, -0.003, 4.776], [-4.722, 2.729, 4.776], [-0.0, 0.002, 4.77], [-1.569, 2.724, 4.776], [-3.148, 5.449, 4.77], [-6.278, -3.63, 5.43], [-1.575, 4.546, 5.424], [-4.725, -0.919, 5.43], [-6.295, 1.813, 5.425], [-1.568, -0.908, 5.424], [-3.146, 1.817, 5.414], [-4.726, 4.552, 5.43], [-6.268, -3.627, 7.397], [-4.733, 4.558, 7.397], [-4.726, -0.93, 7.397], [-1.564, -0.909, 7.401], [-1.576, 4.549, 7.4], [-6.296, 1.81, 7.402], [-3.146, 1.816, 7.4], [-3.158, -0.024, 7.911], [-1.546, 2.726, 7.91], [-4.732, 2.748, 7.912], [-3.162, 5.443, 7.964], [-6.277, -0.011, 7.965], [-6.288, -5.429, 7.966], [-4.719, -2.723, 8.057], [-3.155, -0.015, 9.809], [-1.556, 2.726, 9.809], [-4.73, 2.74, 9.811], [-3.182, 5.432, 9.876], [-6.29, -5.408, 9.878], [-6.26, -0.021, 9.877], [-3.147, 1.817, 10.213], [-4.72, -2.723, 9.986], [-6.303, 1.827, 10.462], [-1.562, 4.544, 10.463], [-1.579, -0.921, 10.462], [-4.7, 4.476, 10.726], [-4.671, -0.855, 10.728], [-6.361, -3.615, 10.73], [-4.718, -2.725, 12.704], [-5.537, 1.389, 12.779], [-1.577, -0.046, 12.781], [-2.317, 4.106, 12.783], [-4.007, -0.474, 13.371], [-0.731, 2.213, 13.369], [-4.692, 3.709, 13.376], [-3.144, 1.814, 14.328], [-6.304, -0.903, 14.397], [-7.077, 3.162, 14.394], [-3.917, 5.912, 14.396], [-5.502, 1.375, 15.243], [-2.344, 4.078, 15.245], [-1.583, -0.007, 15.244], [-4.717, -2.726, 15.281], [-3.935, -0.458, 16.142], [-0.782, 2.267, 16.14], [-4.716, 3.634, 16.136], [-1.571, 6.354, 16.145], [-7.081, 3.172, 17.019], [-3.923, 5.902, 17.024], [-6.291, -0.902, 17.03], [-3.145, 1.811, 17.018], [-4.719, -2.722, 17.925], [-1.57, -0.005, 17.934], [-5.506, 1.358, 17.934], [-2.354, 4.088, 17.928], [-1.572, 6.359, 18.812], [-4.717, 3.633, 18.778], [-0.789, 2.265, 18.798], [-3.926, -0.455, 18.812], [-7.071, 3.176, 19.676], [-3.938, 5.897, 19.689], [-6.284, -0.908, 19.683], [-3.145, 1.821, 19.673], [-2.355, 4.1, 20.566], [-5.498, 1.378, 20.586], [-1.563, -0.002, 20.588], [-4.725, -2.744, 20.586], [-1.585, 6.348, 21.457], [-4.714, 3.63, 21.442], [-0.77, 2.275, 21.448], [-3.924, -0.451, 21.454]]}, "structure_relaxed_in_r2scan": {"lattice_angstrom": [[-1.573, 8.172, 0.0], [-6.291, -5.448, 0.0], [1.13, 5.458, 37.145]], "species": ["Ru", "Ru", "Ru", "Ru", "Ga", "Ga", "Ga", "Ga", "Ru", "Ru", "Ru", "Ga", "Ga", "Ga", "Ga", "N", "N", "N", "N", "N", "N", "N", "Ga", "Ga", "Ga", "Ga", "Ga", "Ga", "Ga", "N", "N", "N", "N", "N", "N", "N", "Al", "Al", "Al", "Al", "Al", "Al", "Al", "N", "N", "N", "N", "N", "N", "N", "Ga", "Ga", "Ga", "Ga", "Ga", "Ga", "Ga", "N", "N", "N", "N", "N", "N", "N", "Al", "Al", "Al", "Al", "Al", "Al", "Al", "N", "N", "N", "N", "N", "N", "N", "Ga", "Ga", "Ga", "Ga", "Ga", "Ga", "Ga", "N", "N", "N", "N", "N", "N", "N", "Al", "Al", "Al", "Al", "Al", "Al", "Al", "N", "N", "N", "N", "N", "N", "N", "Ga", "Ga", "Ga", "Ga", "Ga", "Ga", "Ga", "N", "N", "N", "N", "N", "N", "N", "Al", "Al", "Al", "Al", "Al", "Al", "Al", "N", "N", "N", "N", "N", "N", "Ga", "N", "Ga", "Ga", "Ga", "Ga", "Ga", "Ga", "Ga", "Ga", "Ga", "Ga", "Ru", "Ru", "Ru", "Ga", "Ga", "Ga", "Ga", "Ru", "Ru", "Ru", "Ru", "Ga", "Ga", "Ga", "Ga", "Ru", "Ru", "Ru", "Ru", "Ga", "Ga", "Ga", "Ga", "Ru", "Ru", "Ru", "Ru", "Ga", "Ga", "Ga", "Ga", "Ru", "Ru", "Ru", "Ru", "Ga", "Ga", "Ga", "Ga"], "cartesian_positions_angstrom": [[-1.151, -0.89, -14.862], [-5.061, 0.424, -14.83], [-4.245, -3.591, -14.741], [-1.923, 3.21, -14.718], [-0.395, 1.439, -13.971], [-1.13, 5.449, -14.009], [-3.521, -1.397, -13.98], [-4.19, 2.758, -13.895], [-6.585, 2.329, -13.441], [-3.335, 5.289, -12.782], [-2.869, 0.657, -12.858], [-4.209, -3.533, -12.268], [-0.784, -0.533, -12.204], [-2.046, 3.051, -12.292], [-5.322, 0.586, -12.236], [-3.126, 0.069, -10.578], [-3.157, 5.476, -10.567], [-6.179, 0.04, -10.562], [-1.66, 8.123, -10.432], [-4.699, -2.801, -10.543], [-1.584, 2.807, -10.468], [-4.762, 2.753, -10.442], [-6.322, -3.642, -9.901], [-1.535, 4.652, -9.911], [-4.653, -0.944, -9.915], [-6.302, 1.861, -9.832], [-3.199, 1.845, -9.856], [-4.656, 4.517, -9.792], [-1.675, -0.919, -9.763], [-6.293, -3.622, -7.921], [-1.563, 4.575, -7.924], [-4.707, -0.912, -7.93], [-6.307, 1.823, -7.866], [-3.144, 1.824, -7.878], [-1.598, -0.906, -7.839], [-4.705, 4.559, -7.846], [-4.722, 2.729, -7.317], [-1.571, 2.744, -7.343], [-6.282, 0.007, -7.329], [-4.721, -2.717, -7.322], [-0.009, 0.014, -7.314], [-3.162, 0.015, -7.299], [-3.134, 5.452, -7.285], [-4.722, -2.718, -5.427], [-6.286, 0.001, -5.432], [-3.153, 0.007, -5.412], [-4.721, 2.729, -5.421], [-0.004, 0.01, -5.421], [-1.572, 2.735, -5.44], [-3.138, 5.451, -5.403], [-6.295, -3.624, -4.762], [-1.565, 4.542, -4.757], [-4.721, -0.905, -4.755], [-6.293, 1.82, -4.765], [-1.575, -0.9, -4.757], [-3.145, 1.827, -4.764], [-4.721, 4.544, -4.761], [-6.291, -3.632, -2.798], [-1.573, 4.54, -2.798], [-4.718, -0.908, -2.798], [-6.291, 1.816, -2.798], [-1.573, -0.908, -2.798], [-3.145, 1.816, -2.798], [-4.718, 4.54, -2.798], [-4.718, -2.724, -2.226], [-6.291, 0.0, -2.226], [-3.145, 0.0, -2.226], [-4.718, 2.724, -2.226], [0.0, 0.0, -2.226], [-1.573, 2.724, -2.226], [-3.145, 5.448, -2.226], [-4.718, -2.724, -0.334], [-6.291, 0.0, -0.334], [-3.145, 0.0, -0.334], [-4.718, 2.724, -0.334], [0.0, 0.0, -0.334], [-1.573, 2.724, -0.334], [-3.145, 5.448, -0.334], [-6.291, -3.632, 0.334], [-1.573, 4.54, 0.334], [-4.718, -0.908, 0.334], [-6.291, 1.816, 0.334], [-1.573, -0.908, 0.334], [-3.145, 1.816, 0.334], [-4.718, 4.54, 0.334], [-6.291, -3.632, 2.3], [-1.573, 4.54, 2.3], [-4.718, -0.908, 2.3], [-6.291, 1.816, 2.3], [-1.573, -0.908, 2.3], [-3.145, 1.816, 2.3], [-4.718, 4.54, 2.3], [-4.718, -2.724, 2.872], [-6.291, 0.0, 2.872], [-3.145, 0.0, 2.872], [-4.718, 2.724, 2.872], [0.0, 0.0, 2.872], [-1.573, 2.724, 2.872], [-3.145, 5.448, 2.872], [-4.714, -2.724, 4.758], [-6.287, -0.003, 4.768], [-3.143, -0.006, 4.772], [-4.717, 2.726, 4.772], [0.005, -0.001, 4.768], [-1.565, 2.724, 4.772], [-3.143, 5.448, 4.768], [-6.275, -3.632, 5.426], [-1.57, 4.544, 5.427], [-4.719, -0.919, 5.429], [-6.29, 1.81, 5.428], [-1.564, -0.91, 5.428], [-3.142, 1.814, 5.414], [-4.72, 4.548, 5.428], [-6.264, -3.631, 7.388], [-4.722, 4.552, 7.389], [-4.716, -0.926, 7.392], [-1.557, -0.91, 7.4], [-1.568, 4.546, 7.398], [-6.286, 1.806, 7.398], [-3.137, 1.813, 7.386], [-3.148, -0.02, 7.925], [-1.543, 2.721, 7.916], [-4.719, 2.741, 7.92], [-3.153, 5.442, 7.973], [-6.272, -0.014, 7.976], [-6.276, -5.435, 7.971], [-4.71, -2.726, 8.039], [-3.138, -0.011, 9.819], [-1.55, 2.721, 9.804], [-4.708, 2.733, 9.809], [-3.172, 5.437, 9.877], [-6.262, -5.415, 9.874], [-6.253, -0.03, 9.884], [-3.131, 1.816, 10.262], [-4.708, -2.727, 9.95], [-6.276, 1.823, 10.48], [-1.556, 4.535, 10.485], [-1.555, -0.916, 10.484], [-4.698, 4.479, 10.714], [-4.658, -0.874, 10.721], [-6.341, -3.616, 10.707], [-4.736, -2.726, 12.707], [-5.632, 1.329, 12.824], [-1.531, -0.104, 12.81], [-2.361, 4.161, 12.802], [-4.003, -0.47, 13.371], [-0.78, 2.227, 13.322], [-4.735, 3.658, 13.328], [-3.165, 1.819, 14.379], [-6.328, -0.893, 14.39], [-7.118, 3.161, 14.389], [-3.932, 5.888, 14.393], [-5.513, 1.389, 15.274], [-2.355, 4.064, 15.259], [-1.632, -0.002, 15.259], [-4.749, -2.722, 15.262], [-3.961, -0.45, 16.134], [-0.803, 2.26, 16.145], [-4.732, 3.644, 16.11], [-1.6, 6.364, 16.165], [-7.104, 3.173, 16.977], [-3.929, 5.897, 16.983], [-6.324, -0.881, 16.984], [-3.152, 1.833, 17.078], [-4.742, -2.713, 17.895], [-1.576, -0.004, 17.933], [-5.532, 1.361, 17.93], [-2.364, 4.112, 17.932], [-1.573, 6.368, 18.856], [-4.744, 3.632, 18.74], [-0.8, 2.281, 18.813], [-3.947, -0.454, 18.756], [-7.09, 3.192, 19.651], [-3.953, 5.909, 19.645], [-6.292, -0.9, 19.666], [-3.164, 1.818, 19.69], [-2.39, 4.09, 20.544], [-5.526, 1.423, 20.588], [-1.557, 0.017, 20.571], [-4.734, -2.753, 20.554], [-1.582, 6.36, 21.476], [-4.719, 3.644, 21.415], [-0.798, 2.304, 21.456], [-3.949, -0.445, 21.274]]}}], "notes_on_the_results": {"notes": ["the search could add or remove atoms at the chemical potentials given, as if from a reservoir, and the interface energy includes what that gained; had the two crystals been their only source, with pure elements left over or the alloy's proportions shifted, the same cells would give 2.16 J/m², or less if those elements reacted in turn"]}, "run_times": ["structure search with the learned potential PET-MAD, 2 runs (183 to 184 atoms): 900 to 915 s each on 16 vCPUs (AMD EPYC).", "r²SCAN relaxation in our DFT code, 2 runs (183 to 184 atoms): 296 to 374 s each on 16 vCPUs (AMD EPYC).", "r²SCAN single point in our DFT code (183 atoms): 1,306 s on 16 vCPUs (AMD EPYC).", "r²SCAN single point in our DFT code (184 atoms): 360 s on 16 vCPUs (Intel Xeon)."]}